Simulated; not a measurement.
{"formula": "CaB4O7", "space_group": "P2_1/c", "property": "relaxed structure and ground state", "method": {"name": "r²SCAN", "program": "VASP 6.6.1", "in_general": "The crystal is relaxed with density functional theory in VASP, a plane-wave PAW code, using r²SCAN, a meta-GGA functional, with spin. DFT starts from a learned potential's guess (PET-MAD or PET-OMat) where that lies near the starting structure, and from the starting structure too where the guess goes far. A few collinear magnetic orders are tried wherever a moment survives, and the relaxation keeps the starting symmetry unless such an order lowers it. All this is at 0 K, for perfectly ordered crystals, without zero-point energy, spin–orbit coupling, a Hubbard U or long-range dispersion forces. VASP gives the energies, forces and stresses, and our own optimiser moves the atoms and the cell, with the stress corrected for the finite cutoff."}, "values": {"volume_Å3_per_atom": 9.88, "density_g_per_cm3": 2.74, "formation_energy_eV_per_atom": -2.794, "cohesive_energy_eV_per_atom": 6.66, "band_gap_eV": 6.39, "least_direct_gap_eV": 6.39, "magnetic_order": "none"}, "structure": {"cell": {"a": 7.812, "b": 9.876, "c": 14.391, "beta": 121.35}, "sites": [["Ca", "4e", 0.0147, 0.1164, 0.3466], ["Ca", "4e", 0.3595, 0.0812, 0.0637], ["B", "4e", 0.083, 0.5695, 0.681], ["B", "4e", 0.1257, 0.7096, 0.55], ["B", "4e", 0.2237, 0.1085, 0.8018], ["B", "4e", 0.2244, 0.179, 0.2087], ["B", "4e", 0.2752, 0.6728, 0.8675], ["B", "4e", 0.2906, 0.5851, 0.0344], ["B", "4e", 0.3013, 0.1077, 0.6527], ["B", "4e", 0.4366, 0.7076, 0.5413], ["O", "4e", 0.009, 0.1482, 0.9265], ["O", "4e", 0.0722, 0.0255, 0.8019], ["O", "4e", 0.122, 0.6523, 0.0431], ["O", "4e", 0.1525, 0.2488, 0.2629], ["O", "4e", 0.1983, 0.0471, 0.1784], ["O", "4e", 0.2182, 0.577, 0.9153], ["O", "4e", 0.2176, 0.6704, 0.7604], ["O", "4e", 0.259, 0.6368, 0.5378], ["O", "4e", 0.2692, 0.0376, 0.724], ["O", "4e", 0.3103, 0.0545, 0.5694], ["O", "4e", 0.3158, 0.2482, 0.6623], ["O", "4e", 0.388, 0.7189, 0.427], ["O", "4e", 0.3999, 0.1103, 0.9102], ["O", "4e", 0.4675, 0.6643, 0.0918]], "relaxed_in": "r²SCAN", "starting_structure": "a measured one from the Crystallography Open Database", "before_relaxation": {"space_group": "P2_1/c", "cell": {"a": 7.85, "b": 9.95, "c": 14.381, "beta": 120.96}, "sites": [["Ca", "4e", 0.0176, 0.1179, 0.3476], ["Ca", "4e", 0.3633, 0.0809, 0.0667], ["B", "4e", 0.083, 0.568, 0.681], ["B", "4e", 0.131, 0.709, 0.551], ["B", "4e", 0.221, 0.108, 0.802], ["B", "4e", 0.224, 0.18, 0.208], ["B", "4e", 0.278, 0.673, 0.869], ["B", "4e", 0.29, 0.586, 0.035], ["B", "4e", 0.303, 0.106, 0.654], ["B", "4e", 0.436, 0.707, 0.541], ["O", "4e", 0.008, 0.147, 0.926], ["O", "4e", 0.069, 0.025, 0.802], ["O", "4e", 0.121, 0.654, 0.044], ["O", "4e", 0.149, 0.25, 0.261], ["O", "4e", 0.197, 0.049, 0.178], ["O", "4e", 0.219, 0.577, 0.916], ["O", "4e", 0.221, 0.668, 0.761], ["O", "4e", 0.259, 0.637, 0.538], ["O", "4e", 0.272, 0.037, 0.725], ["O", "4e", 0.31, 0.054, 0.57], ["O", "4e", 0.317, 0.248, 0.663], ["O", "4e", 0.386, 0.719, 0.426], ["O", "4e", 0.397, 0.11, 0.912], ["O", "4e", 0.471, 0.665, 0.093]]}}, "measured": ["The calculation began from the structure of COD 1531019 (Zayakina and Brovkin, Kristallografiya, 1977)."], "notes_on_the_results": {"notes": ["Relaxed CaB₄O₇: space group P2_1/c, 96 atoms in the primitive cell, 9.88 Å³ per atom, 2.74 g/cm³", "Neighbours: Ca1 has 8 O at 2.34 to 2.88 Å. Ca2 has 8 O (7 at 2.26 to 2.57 and 1 at 3.15 Å) [1 more O at 3.28 Å]. B1, B3, B6 and B8 have 4 O at 1.42 to 1.54 Å. B2, B4, B5 and B7 have 3 O at 1.34 to 1.40 Å. O1 and O13 have 2 B at 1.40 to 1.54 Å (116 to 129° apart) and 2 Ca at 2.41 to 2.60 Å. O2, O4, O5, O6, O11 and O12 have 2 B at 1.35 to 1.51 Å (117 to 137° apart) and 1 Ca at 2.34 to 2.57 Å. O3 and O8 have 2 B (1 at 1.35 to 1.37 and 1 at 1.53 to 1.54 Å) (117 to 120° apart) and 1 Ca at 2.26 to 2.36 Å. O7 and O10 have 2 B at 1.34 to 1.47 Å (125 to 130° apart) and 1 Ca at 2.68 to 2.88 Å. O9 has 2 B at 1.37 and 1.51 Å (122° apart) and 2 Ca at 2.43 and 3.15 Å. O14 has 2 B at 1.42 Å (110° apart). The shortest Ca–B distance is 2.84 Å and Ca–Ca 3.86 Å.", "Formation energy: −2.794 eV per atom, from fcc Ca (space group Fm-3m), α-rhombohedral B (space group R-3m) and O₂ molecules.", "Cohesive energy: 6.66 eV per atom, from free atoms. The elements' own are Ca 2.09, B 6.16, O 2.81.", "Magnetism: no moments survive from a start with parallel spins.", "Band gap (r²SCAN): 6.39 eV, direct, at Γ."]}, "run_times": {"this_calculation": ["The learned potential PET-MAD, first guess at the structure, which DFT may not use (96 atoms): 63 s on 4 vCPUs (AMD EPYC).", "VASP, r²SCAN single point, 2 runs (96 atoms): 20 min (6 k-points, spin-polarised, light settings) and 44 min (24 k-points) on 16 vCPUs.", "The learned potential PET-OMat, finite-difference Hessian to precondition DFT's relaxation (96 atoms): 71 s on 4 vCPUs (AMD EPYC).", "VASP, r²SCAN relaxation (96 atoms, 6 k-points, 5 steps): 50 min on 16 vCPUs (AMD EPYC).", "VASP, r²SCAN single point with band energies (96 atoms, 12 k-points, bands at 60 k-points): 84 min on 16 vCPUs (AMD EPYC).", "Together these used 53 vCPU-hours."]}}